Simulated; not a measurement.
{"formula": "Zn2Mn9O13", "space_group": "P-1", "property": "relaxed structure and formation energy", "method": {"name": "r²SCAN+U (U = 1.7 eV on Mn)", "program": "dft", "known_error": "On oxides and halides with a U in our tests, it missed measured formation enthalpies by 0.03 eV per atom and volumes by 1% on average. Its competing phases and elements may have used any of our builds. Put on one zero, their energies agreed within 0.13 meV per atom in nine of ten, but about one magnetic run in fifty ended in another state."}, "notes": ["The hull is built from a list of measured and predicted phases of these elements, in the same method. Most of those were relaxed by a learned potential and then loosely by DFT, which in a few left the potential's cell as it was.", "The energies of the metals with a U, and of O₂, F₂ and Cl₂, each have a shift that is fitted to measured formation enthalpies.", "A label such as Mn1 counts that element's sites, in the structure's order.", "The formation energy is relative to hcp Zn, Mn's fitted energy and O₂'s fitted energy.", "Its gap is called direct or indirect in the zone of the magnetic cell, which is twice as large as the crystal's primitive cell and folds its bands.", "In our tests on oxides, the gap in r²SCAN with a U missed measured ones by 0.5 eV on average, and was about as often too wide as too narrow.", "r²SCAN+U can choose the wrong magnetic order, or give one to a crystal that really has none."], "caution": "Some of these results are doubtful; see the notes after them.", "values": {"formation_energy_eV_per_atom": -1.945, "energy_above_hull_meV_per_atom": 35, "band_gap_eV": 0.58, "gap_is_direct": false, "least_direct_gap_eV": 0.72, "density_g_per_cm3": 4.98, "volume_Å3_per_atom": 11.59, "magnetic_order": "antiferromagnetic", "kind_of_order_is_decided_in_this_method": true, "net_moment_μB_per_formula_unit": 0.0, "dimensions_of_bonding": 3, "is_polar": false, "nearest_neighbours_Å": {"Mn–O": 1.9, "Zn–O": 1.98}, "neighbours": {"Zn": "4 O (2 at 1.98 and 2 at 1.99 Å) [ZnO₄ tetrahedron, angles 103 to 117°]", "Mn1": "6 O (2 at 1.92, 2 at 1.94 and 2 at 2.39 Å) [MnO₆ octahedron, uneven bonds, angles 83 to 97°]", "Mn2": "6 O (4 at 1.90 to 1.93, 1 at 2.30 and 1 at 2.62 Å) [MnO₆ octahedron, uneven bonds, angles 81 to 99°]", "Mn3": "5 O at 1.98 to 2.16 Å [distorted MnO₅ square pyramid]", "Mn4": "4 O (2 at 2.05, 1 at 2.06 and 1 at 2.07 Å) [MnO₄ tetrahedron, angles 96 to 127°]", "Mn5": "5 O (1 at 2.05, 3 at 2.08 and 1 at 2.46 Å) [distorted MnO₅ square pyramid]", "O1": "6 Mn (2 at 1.91, 2 at 2.46 and 2 at 2.62 Å, the nearest two 180° apart)", "O2 and O3": "3 Mn at 1.92 to 2.08 Å and 1 Zn at 1.99 Å", "O4 and O5": "4 Mn at 1.90 to 2.30 Å", "O6": "4 Mn (3 at 1.92 to 2.06 and 1 at 2.39 Å)", "O7": "2 Zn at 1.98 Å and 2 Mn at 2.05 Å"}, "shortest_distances_of_other_pairs_Å": {"Mn–Mn": 2.86, "Zn–Zn": 3.21, "Zn–Mn": 3.26}, "lowest_mixture_of_other_formulas": [{"formula": "Mn3O4", "space_group": "I4_1/amd", "share_of_atoms": 0.583, "formation_energy_eV_per_atom": -2.061}, {"formula": "MnO", "space_group": "Fm-3m", "share_of_atoms": 0.25, "formation_energy_eV_per_atom": -1.97, "structure_is_from": "the Materials Project"}, {"formula": "ZnO", "space_group": "P6_3mc", "share_of_atoms": 0.167, "formation_energy_eV_per_atom": -1.71, "structure_is_from": "the Materials Project"}], "energy_above_that_mixture_meV_per_atom": 35}, "structure": {"cell": {"a": 3.209, "b": 4.966, "c": 17.709, "alpha": 97.74, "beta": 94.74, "gamma": 93.18}, "sites": [["Zn", "2i", -0.1973, 0.5216, 0.2735], ["Mn", "1a", 0, 0, 0], ["Mn", "2i", 0.2013, 0.302, 0.5391], ["Mn", "2i", 0.3578, 0.5281, 0.9148], ["Mn", "2i", 0.2592, -0.0169, 0.1829], ["Mn", "2i", 0.324, 0.0856, 0.3677], ["O", "1f", 0.5, 0, 0.5], ["O", "2i", 0.2008, 0.1837, 0.6381], ["O", "2i", 0.2658, 0.279, 0.8164], ["O", "2i", 0.094, 0.2187, 0.1003], ["O", "2i", 0.1847, 0.4271, 0.4403], ["O", "2i", 0.3886, 0.7374, 0.0241], ["O", "2i", 0.2822, 0.2884, 0.2741]], "relaxed_in": "r²SCAN+U (U = 1.7 eV on Mn)", "before_relaxation": {"source": "a calculated one from the Materials Project", "space_group": "P-1", "cell": {"a": 3.15, "b": 5.151, "c": 17.487, "alpha": 97.92, "beta": 92.82, "gamma": 97.14}, "sites": [["Zn", "2i", 0.0027, 0.5538, 0.2722], ["Mn", "1a", 0, 0, 0], ["Mn", "2i", 0.1486, 0.2873, 0.54], ["Mn", "2i", 0.2657, 0.4986, 0.9173], ["Mn", "2i", 0.4805, 0.0225, 0.1749], ["Mn", "2i", 0.494, 0.1269, 0.3711], ["O", "1f", 0.5, 0, 0.5], ["O", "2i", 0.076, 0.1584, 0.6398], ["O", "2i", 0.078, 0.2517, 0.8194], ["O", "2i", 0.0889, 0.2191, 0.104], ["O", "2i", 0.1619, 0.4072, 0.4356], ["O", "2i", 0.3697, 0.7336, 0.0292], ["O", "2i", 0.455, 0.3092, 0.2718]]}}, "notes_on_the_results": {"notes": ["DFT reaches this structure both by itself and after a learned potential has taken the relaxation's first steps. No distortion of lower symmetry was looked for, except any that an order of spins or orbitals brings, so the crystal may be unstable against one.", "The crystal's relaxation moved far from the starting structure.", "Through its 4 O, Zn shares corners with 2 Zn (Zn–O–Zn 108°) and 10 Mn. Through its 4 to 6 O, each Mn shares edges with 0 to 8 Mn, and corners with 0 to 4 Zn and 5 to 8 Mn (Mn–O–Mn 101 to 180°).", "No other structure of this formula was found to lie lower.", "Occupations of the d shells' natural orbitals, out of 1 for each spin, with U = 1.7 eV on Mn: Mn1, majority 1.00 × 2, 0.99, 0.98, 0.54 and minority 0.24, 0.12, 0.08, 0.07, 0.06; Mn2, majority 1.00 × 2, 0.99, 0.98, 0.47 and minority 0.26, 0.12, 0.10, 0.08 × 2; Mn3, majority 1.00 × 2, 0.99, 0.98, 0.73 and minority 0.17, 0.10, 0.07, 0.06, 0.05; Mn4, majority 1.00, 0.99 × 2, 0.98 × 2 and minority 0.10, 0.08, 0.07, 0.04, 0.03. Other sites are left out.", "The electrons with a U may settle in several states, and this is the lowest that a search found in this cell."]}, "run_times": {"relaxation_and_ground_state": ["The learned potential PET-OMat, first guess at the structure, which DFT may not use (24 atoms): 16 s on 4 vCPUs (AMD EPYC).", "r²SCAN+U single point, 87 runs (spin-polarised): from 11 s (24 atoms, 36 k-points) to 84 s (48 atoms, 72 k-points) on 16 vCPUs, summing to 36 min.", "r²SCAN+U search for the lowest filling of the orbitals, 2 runs (24 atoms, 15 k-points, spin-polarised, light settings): 1.7 to 1.8 min each on 4 vCPUs (AMD EPYC).", "r²SCAN+U search for the lowest filling of the orbitals (48 atoms, 9 k-points, spin-polarised, light settings): 24 s on 16 vCPUs (AMD EPYC).", "r²SCAN+U relaxation, 9 runs (spin-polarised): from 44 s (24 atoms, 72 k-points, 7 steps) to 3.4 min (48 atoms, 84 k-points, 9 steps) on 16 vCPUs (AMD EPYC), summing to 15 min.", "r²SCAN+U single point with band energies, 3 runs (48 atoms, 72 k-points, spin-polarised): from 35 s (bands at 15 k-points) to 2.5 min (bands at 163 k-points) on 16 vCPUs (AMD EPYC), summing to 4.5 min.", "Together these used 15 vCPU-hours."]}}